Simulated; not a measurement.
{"formula": "Pd2ZrAl", "space_group": "Fm-3m", "property": "relaxed structure and ground state", "method": {"name": "vdW-DF-cx", "program": "VASP 6.6.1", "in_general": "The crystal is relaxed with density functional theory in VASP, a plane-wave PAW code, using vdW-DF-cx, a nonlocal van der Waals functional, with spin. DFT starts from a learned potential's guess (PET-MAD or PET-OMat) where that lies near the starting structure, and from the starting structure too where the guess goes far. A few collinear magnetic orders are tried wherever a moment survives, and the relaxation keeps the starting symmetry unless such an order lowers it. All this is at 0 K, for perfectly ordered crystals, without zero-point energy, spin–orbit coupling or a Hubbard U. VASP gives the energies, forces and stresses, and our own optimiser moves the atoms and the cell, with the stress corrected for the finite cutoff."}, "structure": {"cell": {"a": 6.397}, "sites": [["Pd", "8c", 0.25, 0.25, 0.25], ["Zr", "4a", 0, 0, 0], ["Al", "4b", 0.5, 0.5, 0.5]], "relaxed_in": "vdW-DF-cx", "starting_structure": "a calculated one from the Materials Project", "before_relaxation": {"space_group": "Fm-3m", "cell": {"a": 6.425}, "sites": [["Pd", "8c", 0.25, 0.25, 0.25], ["Zr", "4a", 0, 0, 0], ["Al", "4b", 0.5, 0.5, 0.5]]}}, "values": {"volume_Å3_per_atom": 16.36, "density_g_per_cm3": 8.4, "formation_energy_eV_per_atom": -0.821, "band_gap_eV": 0.0, "magnetic_order": "none"}, "notes_on_the_results": {"notes": ["Relaxed Pd₂ZrAl: space group Fm-3m, 4 atoms in the primitive cell, 16.36 Å³ per atom, 8.40 g/cm³", "Neighbours: Pd has 4 Zr at 2.77 Å, 4 Al at 2.77 Å and 6 Pd at 3.20 Å. Zr has 8 Pd at 2.77 Å and 6 Al at 3.20 Å. Al has 8 Pd at 2.77 Å and 6 Zr at 3.20 Å.", "Formation energy: −0.821 eV per atom, from fcc Pd (space group Fm-3m), hcp Zr (space group P6_3/mmc) and fcc Al (space group Fm-3m).", "Magnetism: no moments. No lower state came from starting with parallel spins.", "Band gap (vdW-DF-cx): none, so it is a metal. The density of states at the Fermi level, averaged over about 0.1 eV, is 0.69 per eV per atom."]}, "run_times": {"this_calculation": ["VASP, vdW-DF-cx single point, 3 runs (4 atoms, light settings): from 29 s (4×4×4 k-mesh, spin-polarised) to 39 s (7×7×7 k-mesh, spin-polarised) on 16 vCPUs, summing to 1.7 min.", "The learned potential PET-OMat, finite-difference Hessian to precondition DFT's relaxation, 2 runs (4 atoms): 9 s each on 4 vCPUs (Intel Xeon).", "VASP, vdW-DF-cx relaxation, 2 runs (4 atoms, 3 steps): 2.8 min (12×12×12 k-mesh) and 18 min (7×7×7 k-mesh) on 16 vCPUs (AMD EPYC).", "VASP, vdW-DF-cx single point with band energies (4 atoms, 9×9×9 k-mesh, bands at 72 k-points): 2.3 min on 16 vCPUs (AMD EPYC).", "Together these used 6.5 vCPU-hours."]}}